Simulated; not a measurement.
{"formula": "Mn3InC", "space_group": "Pm-3m", "property": "plasma frequency and Fermi velocity", "method": {"name": "r²SCAN", "program": "The DFT code and BoltzTraP2 26.3.1", "known_error": "In our tests on 28 metals, its plasma frequencies missed the measured ones by 13% in the median and were mostly too high, most of all in the magnets Fe and FeSn, at 1.7 and 2.6 times the measured."}, "notes": ["BoltzTraP2 interpolated the bands from 147 irreducible k-points. The sums over the Fermi surface are at 300 K, without spin–orbit coupling, averaged over magnetic domains. The plasma frequency is Drude's, unscreened. All electrons are taken to have one mean free path λ, which isn't calculated. Correlations that make electrons heavier are left out.", "These are the figures of the magnetic order that is given, and can change much with that order.", "The remaining notes are on the crystal's structure and ground state.", "r²SCAN can give a metal moments that are too large, or that the real one lacks, and can choose the wrong order.", "r²SCAN's large moments on Mn made several metals' volumes over 5% too large in our tests."], "caution": "The crystal's structure or ground state is in some doubt; see the notes after the results.", "values": {"plasma_frequency_eV": 2.32, "rms_fermi_velocity_1e5_m_per_s": 2.48, "resistivity_times_mean_free_path_1e-16_ohm_m2": 23.5}, "structure": {"cell": {"a": 4.085}, "sites": [["Mn", "3c", 0, 0.5, 0.5], ["In", "1a", 0, 0, 0], ["C", "1b", 0.5, 0.5, 0.5]], "relaxed_in": "r²SCAN", "starting_structure": "a calculated one from the Materials Project"}, "ground_state": {"method": "r²SCAN", "program": "dft", "energy_above_hull_meV_per_atom": 0, "magnetic_order": "antiferromagnetic", "kind_of_order_is_decided_in_this_method": false}, "notes_on_the_results": {"notes": ["The remaining notes are on the crystal's structure and ground state.", "The magnetic order is undecided, since the lowest states are too close to rank with confidence.", "In its magnetic order, a distortion strains the crystal by up to 1.9% and shifts atoms by up to 0.02 Å, which is averaged out in the structure that is given."]}, "run_times": {"this_property": ["r²SCAN single point with band energies, 3 runs (10 atoms, 864 k-points, spin-polarised): from 15 s (bands at 65 k-points) to 33 s (bands at 320 k-points) on 16 vCPUs (AMD EPYC), summing to 70 s.", "BoltzTraP2, band interpolation and Boltzmann transport, 2 runs (10 atoms, 8 bands): 4 s (65 irreducible k-points) and 5 s (147 irreducible k-points) on 4 vCPUs (Intel Xeon).", "Together these used 19 vCPU-minutes."]}}